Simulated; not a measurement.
{"formula": "BaHgSn", "space_group": "P6_3/mmc", "property": "band gap", "method": {"name": "HSE06, without phonons or spin–orbit coupling, but for the values that name the coupling", "program": "dft", "known_error": "In our tests HSE06 closed several narrow gaps, of up to 0.3 eV, and an optical one of 0.75 eV. A zero can also be false where the real crystal has a lower symmetry."}, "values": {"band_gap_eV": 0.0, "band_gap_with_spin_orbit_eV": 0.0}, "structure": {"cell": {"a": 4.944, "c": 9.69}, "sites": [["Ba", "2a", 0, 0, 0], ["Hg", "2c", "1/3", "2/3", 0.25], ["Sn", "2d", "1/3", "2/3", 0.75]], "relaxed_in": "r²SCAN", "starting_structure": "a measured one from the Crystallography Open Database"}, "ground_state": {"method": "r²SCAN", "program": "dft", "energy_above_hull_meV_per_atom": 0, "band_gap_eV": 0.0, "band_gap_with_spin_orbit_eV": 0.0, "magnetic_order": "none"}, "notes_on_the_results": {"notes": ["The valence and conduction bands overlap, by at least 0.31 eV.", "When HSE06 is made self-consistent with spin–orbit coupling, any gap is still under 0.05 eV."]}, "run_times": {"this_property": ["HSE06 single point with band energies (6 atoms, 108 k-points, bands at 5 k-points): 26 s on 16 vCPUs (AMD EPYC).", "HSE06+SOC single point with band energies (6 atoms, 108 k-points, bands at 2 k-points): 2.7 min on 32 vCPUs (AMD EPYC).", "Together these used 93 vCPU-minutes."]}}